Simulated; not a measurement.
{"material": "amorphous SiO₂/largely crystalline HfO₂ with an oxide layer of 50% Cs and 50% Nb", "family": "dipole layers between amorphous silica and largely crystalline hafnia", "design": {"dopant": "Cs", "codopant": "Nb", "share": 50}, "added_cations_1e14_per_cm2": {"Cs": 3.63, "Nb": 3.63}, "method": "Learned potentials made this structure. NEP89 quenched the two films, and PET-MAD relaxed them, and then, with every mass set to 25 u, melted the middle of the stack at 5000 K, held it at 3200 K for 4.5 ps, cooled it to 1400 K in 9 ps and then to 100 K, and relaxed it. r²SCAN at 500 eV (PAW, Γ point, dipole correction) then relaxed it for up to 12 steps, towards 0.12 eV/Å. Atoms tagged 0 stayed where the potentials put them, and those tagged 2 moved as one body. The undoped stacks' and crystalline oxides' values were calculated beforehand in the DFT code, with the same PAW files. A threshold shift is the vacuum step of a blank, which is the same stack with a layer of HfO₂, less this stack's.", "check_against_measurements": "This method missed its check: for six elements, differences between mean shifts were 0.32 V off, where 0.25 was allowed and predicting no change gives 0.44. That supports a large change's direction, and not its size. The other quantities are unchecked. No measured shift was compared for Cs. No measured shift was compared for Nb.", "limits": "There is no silicon channel, gate metal or fixed charge, and the layer was put at the interface by hand. The potentials have no explicit long-range electrostatics. PET-MAD's energies favour large dipoles more than r²SCAN's do, so it probably exaggerates differences between layers. The slab's free faces can set its gap. The melt's height is fixed by an assumed volume for each oxide, which the added thickness mostly repeats.", "note": "This is one small glass. Its step scatters from glass to glass by 0.6 to 1.2 V, depending on the layer, so only the mean of many is a prediction. A state's shares are as the DFT code divides it among the atoms, and another division would give other shares.", "zero_of_the_shifts": "The blank only adds HfO₂ to HfO₂, which should shift nothing, yet its vacuum step lies 0.26 ± 0.05 V from that of the stack with no layer, for an unknown cause. So the zero of these shifts is unsure by about that much, and those from the blank were mostly more negative than the measured ones.", "threshold_shift_of_all_cells_V": {"mean": -1.12, "standard_error": 0.103, "cells": 126, "mean_from_the_stack_with_no_layer": -0.86}, "r2SCAN": {"vacuum_step_hafnia_less_silica_eV": -0.779, "slab_gap_eV": 2.776, "highest_filled_state_shares": {"O": 0.94, "Si": 0.06, "Hf": 0.0, "Cs": 0.0, "Nb": 0.0}, "lowest_empty_state_shares": {"O": 0.3, "Si": 0.0, "Hf": 0.04, "Cs": 0.0, "Nb": 0.66}, "threshold_shift_V": -0.172, "largest_force_left_eV_per_angstrom": 0.112, "dopants": {"Cs": {"effective_coordination_number": 7.99, "oxygen_bond_angstrom": 3.166, "share_of_its_oxygens_on_Si": 0.5, "share_of_its_oxygens_on_Hf": 0.35}, "Nb": {"effective_coordination_number": 4.54, "oxygen_bond_angstrom": 1.919, "share_of_its_oxygens_on_Si": 0.0, "share_of_its_oxygens_on_Hf": 0.71}}, "Si_O_Si_bridges": 47, "oxygens_on_one_Si": 2, "O_O_bonds": 0}, "structure_from_the_learned_potentials": {"cell_angstrom": [10.5, 10.5, 30.0], "elements": "O O O O Si O O Si O O O Si O O Si O O Si O O O O O O O O O O Si O Si O Si O O Si O Si O O O O Si O Si O O Si O O Si Si Si O O Si O O O O O Si Si O Si Si O Si Si Si O O O O O O O O O O Hf Hf Hf Hf Hf O Hf O O Hf Hf O O O O O O O O Hf O O O Hf Hf O Hf O O Hf Hf O Hf O O Hf O O O O O O Hf O O Hf Hf Hf O O Hf Hf Hf O Hf O O O O O O O O O Cs O Cs Nb Cs Nb Nb O Cs O O O O O O Nb O O O O", "tags": "01000010101100001000110010110110011101110110101010101000111111100011011021212121222121112212122222112212122111122221211112211211211122221111122111111111111111111111", "positions_angstrom": [[1.927, 1.31, 7.649], [8.375, 8.251, 12.254], [3.949, 4.829, 5.878], [0.362, 1.265, 5.528], [1.901, 1.433, 6.016], [4.692, 8.739, 5.394], [6.677, 6.306, 12.241], [2.369, 4.428, 6.008], [1.004, 1.59, 12.428], [0.579, 6.617, 7.452], [1.096, 6.685, 11.771], [5.51, 5.394, 11.565], [9.398, 4.539, 7.229], [5.057, 4.369, 8.079], [8.849, 8.543, 6.074], [2.846, 0.21, 5.502], [0.928, 9.483, 12.17], [0.757, 1.27, 8.766], [10.086, 7.746, 5.352], [2.122, 8.178, 5.873], [9.232, 0.218, 12.6], [9.159, 5.68, 11.746], [7.41, 8.107, 5.441], [7.438, 3.297, 8.454], [5.3, 2.608, 9.946], [5.612, 6.641, 6.688], [4.885, 7.865, 9.462], [2.542, 8.37, 10.342], [5.364, 5.053, 6.648], [0.633, 4.075, 11.884], [4.438, 2.681, 11.306], [6.166, 9.104, 7.512], [8.04, 3.655, 6.977], [2.869, 2.905, 11.128], [0.118, 5.199, 9.567], [8.958, 8.346, 9.26], [9.86, 1.13, 7.961], [0.331, 0.241, 13.056], [4.621, 1.211, 11.985], [0.66, 2.474, 9.822], [2.357, 2.89, 5.454], [8.477, 9.736, 10.043], [8.065, 6.806, 11.504], [6.804, 4.389, 6.167], [1.26, 2.734, 11.304], [1.598, 4.3, 7.464], [4.562, 9.002, 11.818], [5.981, 8.136, 6.204], [6.784, 10.362, 11.922], [1.528, 5.65, 5.253], [5.286, 10.379, 11.32], [9.491, 1.085, 6.374], [6.075, 3.784, 9.161], [8.904, 10.156, 5.922], [3.611, 9.394, 7.7], [0.962, 7.053, 5.935], [5.012, 3.953, 12.19], [10.46, 8.192, 9.827], [8.003, 7.192, 9.917], [1.09, 10.475, 9.722], [6.297, 4.982, 10.21], [8.277, 9.786, 11.669], [3.967, 7.835, 10.805], [8.875, 8.168, 7.648], [4.966, 9.235, 8.591], [0.256, 5.11, 7.967], [4.202, 6.358, 11.437], [0.23, 5.526, 11.199], [3.306, 9.262, 6.1], [1.109, 9.064, 10.578], [5.203, 10.408, 9.692], [8.444, 2.309, 6.154], [2.503, 6.538, 24.685], [2.529, 0.035, 21.094], [2.499, 1.289, 24.688], [4.254, 5.091, 18.975], [6.001, 8.978, 24.743], [0.767, 0.164, 19.129], [4.248, 1.329, 22.733], [4.516, 2.601, 18.727], [9.502, 5.167, 23.213], [4.251, 2.582, 24.317], [0.752, 7.831, 24.315], [0.735, 1.435, 20.68], [7.75, 7.831, 24.315], [9.609, 2.592, 20.274], [0.786, 6.233, 20.272], [9.505, 0.152, 21.081], [7.75, 1.331, 22.732], [0.751, 2.581, 24.316], [0.722, 0.422, 16.9], [2.502, 8.979, 24.747], [2.952, 4.681, 16.756], [0.753, 4.052, 22.927], [0.747, 1.33, 22.731], [2.501, 3.73, 24.745], [9.5, 6.535, 24.685], [7.748, 6.581, 22.73], [6.575, 7.126, 18.865], [2.372, 9.14, 19.538], [5.999, 6.538, 24.685], [9.501, 3.727, 24.738], [2.459, 7.101, 19.293], [2.503, 10.417, 23.218], [9.484, 9.266, 19.313], [6.001, 1.289, 24.688], [6.001, 5.168, 23.214], [9.242, 7.107, 18.811], [9.562, 5.599, 21.141], [7.831, 6.488, 20.593], [4.28, 1.401, 20.43], [7.751, 9.304, 22.927], [6.001, 10.418, 23.218], [9.502, 8.975, 24.738], [6.002, 3.729, 24.742], [7.772, 1.452, 20.491], [4.249, 6.579, 22.728], [4.069, 10.451, 18.921], [4.416, 8.332, 20.236], [6.015, 2.623, 20.77], [5.973, 5.47, 20.988], [4.251, 4.052, 22.928], [4.251, 7.83, 24.315], [7.924, 4.884, 19.315], [8.002, 7.273, 16.099], [7.751, 2.582, 24.316], [6.197, 9.14, 19.485], [6.033, 4.001, 19.259], [4.251, 9.302, 22.928], [2.426, 5.389, 21.136], [2.641, 3.478, 18.392], [4.075, 6.393, 20.496], [9.503, 10.417, 23.216], [0.755, 9.304, 22.929], [2.501, 5.167, 23.215], [7.75, 4.054, 22.926], [5.959, 0.111, 20.999], [0.687, 4.468, 18.951], [4.121, 7.662, 16.645], [9.776, 9.652, 17.348], [6.221, 5.043, 17.253], [9.501, 1.285, 24.688], [0.75, 6.578, 22.731], [2.431, 2.499, 20.272], [3.123, 2.734, 14.556], [9.065, 4.779, 17.024], [6.046, 8.26, 14.308], [4.158, 9.595, 17.005], [7.458, 1.053, 16.118], [9.398, 3.524, 18.41], [7.904, 6.295, 17.544], [7.581, 2.613, 18.674], [0.384, 7.171, 14.597], [4.274, 0.088, 15.559], [7.785, 0.028, 19.097], [9.969, 2.111, 17.38], [0.566, 8.308, 20.264], [2.194, 9.47, 17.43], [2.068, 1.974, 17.288], [4.486, 5.769, 16.63], [5.966, 9.426, 17.493], [4.785, 5.567, 14.922], [0.542, 0.224, 14.682], [7.877, 8.475, 20.501]]}, "structure_after_r2SCAN": {"cell_angstrom": [10.5, 10.5, 30.0], "elements": "O O O O Si O O Si O O O Si O O Si O O Si O O O O O O O O O O Si O Si O Si O O Si O Si O O O O Si O Si O O Si O O Si Si Si O O Si O O O O O Si Si O Si Si O Si Si Si O O O O O O O O O O Hf Hf Hf Hf Hf O Hf O O Hf Hf O O O O O O O O Hf O O O Hf Hf O Hf O O Hf Hf O Hf O O Hf O O O O O O Hf O O Hf Hf Hf O O Hf Hf Hf O Hf O O O O O O O O O Cs O Cs Nb Cs Nb Nb O Cs O O O O O O Nb O O O O", "tags": "01000010101100001000110010110110011101110110101010101000111111100011011021212121222121112212122222112212122111122221211112211211211122221111122111111111111111111111", "positions_angstrom": [[1.927, 1.31, 7.649], [8.324, 8.267, 12.205], [3.949, 4.829, 5.878], [0.362, 1.265, 5.528], [1.901, 1.433, 6.016], [4.692, 8.739, 5.394], [6.694, 6.257, 12.244], [2.369, 4.428, 6.008], [1.005, 1.571, 12.309], [0.579, 6.617, 7.452], [1.161, 6.663, 11.746], [5.498, 5.384, 11.569], [9.398, 4.539, 7.229], [5.057, 4.369, 8.079], [8.849, 8.543, 6.074], [2.846, 0.21, 5.502], [0.909, 9.456, 12.102], [0.757, 1.27, 8.766], [10.086, 7.746, 5.352], [2.122, 8.178, 5.873], [9.199, 0.254, 12.41], [9.196, 5.72, 11.755], [7.41, 8.107, 5.441], [7.438, 3.297, 8.454], [5.319, 2.596, 9.934], [5.612, 6.641, 6.688], [4.892, 7.865, 9.455], [2.508, 8.327, 10.241], [5.364, 5.053, 6.648], [0.64, 4.075, 11.856], [4.423, 2.688, 11.268], [6.166, 9.104, 7.512], [8.04, 3.655, 6.977], [2.864, 2.928, 11.02], [0.113, 5.211, 9.562], [8.909, 8.323, 9.249], [9.86, 1.13, 7.961], [0.277, 0.239, 12.895], [4.565, 1.222, 11.959], [0.632, 2.503, 9.773], [2.357, 2.89, 5.454], [8.369, 9.713, 9.967], [8.058, 6.796, 11.497], [6.804, 4.389, 6.167], [1.262, 2.754, 11.237], [1.598, 4.3, 7.464], [4.451, 9.03, 11.764], [5.981, 8.136, 6.204], [6.714, 10.349, 11.9], [1.528, 5.65, 5.253], [5.216, 10.389, 11.293], [9.491, 1.085, 6.374], [6.077, 3.784, 9.159], [8.904, 10.156, 5.922], [3.611, 9.394, 7.7], [0.962, 7.053, 5.935], [4.993, 3.939, 12.169], [10.408, 8.189, 9.821], [7.981, 7.147, 9.902], [1.076, 10.47, 9.698], [6.281, 4.981, 10.208], [8.2, 9.785, 11.589], [3.926, 7.82, 10.764], [8.875, 8.168, 7.648], [4.966, 9.235, 8.591], [0.256, 5.11, 7.967], [4.207, 6.367, 11.423], [0.252, 5.536, 11.188], [3.306, 9.262, 6.1], [1.094, 9.042, 10.519], [5.178, 10.426, 9.669], [8.444, 2.309, 6.154], [2.2, 6.46, 24.302], [2.236, -0.041, 20.721], [2.196, 1.21, 24.305], [3.983, 5.034, 18.602], [5.698, 8.9, 24.36], [0.486, 0.078, 18.79], [3.945, 1.25, 22.35], [4.215, 2.543, 18.38], [9.198, 5.088, 22.83], [3.948, 2.503, 23.935], [0.449, 7.752, 23.932], [0.445, 1.364, 20.317], [7.447, 7.752, 23.932], [9.312, 2.516, 19.934], [0.478, 6.181, 19.928], [9.205, 0.07, 20.698], [7.447, 1.252, 22.35], [0.448, 2.502, 23.933], [0.454, 0.382, 16.62], [2.199, 8.9, 24.364], [2.654, 4.662, 16.432], [0.45, 3.974, 22.544], [0.444, 1.251, 22.348], [2.198, 3.651, 24.362], [9.197, 6.456, 24.302], [7.445, 6.502, 22.348], [6.3, 7.072, 18.457], [2.093, 9.06, 19.172], [5.696, 6.459, 24.302], [9.198, 3.648, 24.356], [2.162, 7.02, 18.931], [2.2, 10.338, 22.836], [9.194, 9.185, 18.949], [5.698, 1.21, 24.305], [5.698, 5.089, 22.831], [8.974, 7.016, 18.466], [9.261, 5.516, 20.767], [7.534, 6.412, 20.22], [3.982, 1.326, 20.061], [7.448, 9.225, 22.544], [5.698, 10.339, 22.835], [9.199, 8.896, 24.356], [5.699, 3.65, 24.359], [7.47, 1.361, 20.119], [3.946, 6.5, 22.345], [3.787, 10.383, 18.557], [4.132, 8.252, 19.851], [5.722, 2.547, 20.417], [5.678, 5.4, 20.602], [3.948, 3.973, 22.545], [3.948, 7.751, 23.932], [7.638, 4.803, 18.947], [7.829, 7.184, 15.753], [7.448, 2.503, 23.933], [5.905, 9.068, 19.089], [5.747, 3.915, 18.903], [3.948, 9.223, 22.546], [2.125, 5.302, 20.749], [2.341, 3.463, 18.085], [3.773, 6.322, 20.129], [9.2, 10.338, 22.833], [0.452, 9.225, 22.546], [2.198, 5.088, 22.832], [7.448, 3.975, 22.543], [5.669, 0.03, 20.615], [0.386, 4.384, 18.598], [3.824, 7.606, 16.311], [9.5, 9.587, 17.001], [5.954, 4.962, 16.89], [9.198, 1.206, 24.305], [0.447, 6.499, 22.348], [2.134, 2.435, 19.936], [2.948, 2.702, 14.372], [8.789, 4.674, 16.667], [5.88, 8.255, 14.154], [3.856, 9.548, 16.63], [7.187, 1.022, 15.752], [9.104, 3.454, 18.084], [7.646, 6.194, 17.178], [7.282, 2.528, 18.323], [0.387, 7.121, 14.591], [3.955, 0.02, 15.173], [7.492, -0.056, 18.716], [9.666, 2.027, 17.075], [0.283, 8.241, 19.907], [1.912, 9.397, 17.088], [1.782, 1.947, 17.011], [4.208, 5.723, 16.314], [5.669, 9.4, 17.104], [4.524, 5.532, 14.608], [0.417, 0.215, 14.505], [7.575, 8.394, 20.128]]}, "run_times": ["melt and quench of 2 cells with the learned potential PET-MAD, 64 runs (164 atoms): 2,175 to 7,073 s each on 4 vCPUs (AMD EPYC, Intel Xeon).", "r²SCAN relaxation, 127 runs (164 atoms): 113 to 1,420 s each on 16 vCPUs (AMD EPYC, Intel Xeon).", "HSE06 single point, 4 runs (164 atoms): 481 to 994 s each on 16 vCPUs (AMD EPYC, Intel Xeon)."]}